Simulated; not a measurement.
{"formula": "K3CdB5O10", "space_group": "P2_1/c", "property": "an insulator's quasiparticle gap, as photoemission measures it", "method": {"name": "G₀W₀, starting from the crystal as relaxed in r²SCAN", "program": "dft", "settings": {"start": "HSE06"}, "as_run": ["G₀W₀ from HSE06, by the DFT code, on the structure that r²SCAN relaxed in the DFT code, with the screening's full dependence on frequency and without spin–orbit coupling or phonons."], "by_quantity": ["band gap, least direct gap: G₀W₀ from HSE06"], "in_general": "One step of many-body perturbation theory corrects a starting functional's band edges for screened exchange and correlation. Excitons, phonons and spin–orbit coupling, which usually lower absorption edges, are left out. Started from r²SCAN it averaged 0.1 eV above 24 simple solids' measured gaps, and started from HSE06 0.3, scattering by 0.2. From r²SCAN, shallow filled d levels left gaps too narrow, by 1.4 eV in CuCl and 0.5 in ZnO, probably partly because our basis is incomplete. The DFT code calculates the quasiparticle levels. Our own scripts extrapolate them in plane waves and k-points, interpolate the corrections onto the crystal's denser bands, and for heavy atoms may estimate spin–orbit coupling from its effect in r²SCAN."}, "notes": ["G₀W₀ from HSE06, by the DFT code, on the structure that r²SCAN relaxed in the DFT code, with the screening's full dependence on frequency and without spin–orbit coupling or phonons."], "caution": "Some of these results are doubtful; see the notes after them.", "structure": {"cell": {"a": 7.563, "b": 18.825, "c": 8.364, "beta": 120.75}, "sites": [["K", "4e", 0.1064, 0.0778, 0.132], ["K", "4e", 0.1334, 0.0636, 0.6959], ["K", "4e", 0.3076, 0.7471, 0.0735], ["Cd", "4e", 0.4113, 0.5891, 0.3638], ["B", "4e", 0.0251, 0.1858, 0.3461], ["B", "4e", 0.2748, 0.2178, -0.0123], ["B", "4e", 0.3558, 0.5718, 0.9839], ["B", "4e", 0.3765, 0.565, 0.7007], ["B", "4e", 0.4003, 0.1544, 0.5513], ["O", "4e", 0.07, 0.2415, 0.8836], ["O", "4e", 0.1619, 0.6667, 0.2866], ["O", "4e", 0.1802, 0.1372, 0.4466], ["O", "4e", 0.2748, 0.5462, 0.0815], ["O", "4e", 0.2811, 0.5457, 0.8017], ["O", "4e", 0.3275, 0.5279, 0.5452], ["O", "4e", 0.3057, 0.1477, 0.0033], ["O", "4e", 0.4298, 0.2319, 0.5656], ["O", "4e", 0.5024, 0.6246, 0.0487], ["O", "4e", 0.5067, 0.6226, 0.7608]], "relaxed_in": "r²SCAN", "starting_structure": "a measured one from the Crystallography Open Database"}, "values": {"band_gap_by_G₀W₀_from_HSE06_in_eV": 7.58, "least_direct_gap_by_G₀W₀_from_HSE06_in_eV": 7.63, "excess_of_the_least_direct_gap_over_the_band_gap_by_G₀W₀_from_HSE06_in_eV": 0.05}, "notes_on_the_results": {"notes": ["Band gap by G₀W₀: 7.58 eV, indirect, from the zone-boundary point k = (0.5, 0.5, −0.5) to Γ. The least direct gap is 7.63 eV, at Γ. Other k-points, in another valley or along a flat band, lie so near an edge in energy that whether the gap is direct is too close to tell. Taken at face value, the valence band is 0.02 eV lower at a point near k = (0.17, 0.25, −0.4) than at the zone-boundary point k = (0.5, 0.5, −0.5). Here k is in the reciprocal axes of the conventional cell.", "In HSE06, G₀W₀'s two edge states lie 5.68 eV apart. With bare exact exchange in place of HSE06's exchange and correlation they would lie 14.0 eV apart, so screening takes back 6.4 eV. The quasiparticles' weights Z are 0.82 at the top and 0.88 at the bottom.", "Convergence: 6 k-points, with the screening and the empty bands cut off at 100 eV, give an unconverged 6.98 eV. Extrapolating the mesh, from 3 and 6 points, changes that by −0.01 eV. Extrapolating the basis, by runs with harder PAW files and cutoffs of up to 260 eV on a coarser mesh, from r²SCAN, and by a remainder that is fitted to higher cutoffs in small cells, changes it by +0.60 eV. An edge lies between the mesh's points, where the correction is interpolated. The numerical error is about ±0.09 eV, mostly from the basis."], "on_the_method": {"caveats": ["An edge lies between the mesh's points, where the correction is interpolated. The numerical error is about ±0.09 eV, mostly from the basis."], "uncertainty_of_the_calculation": {"band gap": "0.09 eV"}}}, "run_times": {"this_calculation": ["G₀W₀@HSE06 quasiparticle energies with their ground state, 2 runs (76 atoms, 2,568 bands, 100 eV screening cutoff): 94 s (3 k-points) and 3.1 min (6 k-points) on 60 vCPUs (AMD EPYC).", "G₀W₀@r²SCAN quasiparticle energies with their ground state, 2 runs (76 atoms, 1 k-point): 60 s (2,568 bands, 100 eV screening cutoff) and 67 s (2,744 bands, 105 eV screening cutoff) on 16 vCPUs.", "G₀W₀@r²SCAN quasiparticle energies with their ground state, 2 runs (76 atoms, 1 k-point): 71 s (5,170 bands, 165 eV screening cutoff) and 4.7 min (9,987 bands, 260 eV screening cutoff) on 60 vCPUs (AMD EPYC).", "r²SCAN single point with band energies, 2 runs (76 atoms, 10 k-points): 10 s (bands at 3 k-points) and 12 s (bands at 2 k-points) on 16 vCPUs (AMD EPYC).", "r²SCAN+SOC single point with band energies (76 atoms, 10 k-points, with a search for the band edges over many further k-points): 85 s on 16 vCPUs (AMD EPYC).", "Together these used 12 vCPU-hours."]}}